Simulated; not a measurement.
{"formula": "NaPmPt4", "space_group": "F-43m", "property": "relaxed structure and formation energy", "method": {"name": "r²SCAN", "program": "our DFT code", "known_error": "On compounds of trivalent lanthanides with 4f in the core in our tests, it missed measured volumes by 1.5% and five formation enthalpies by 0.1 eV per atom on average."}, "notes": ["A learned potential took the relaxation's first steps, and DFT finished it. No distortion of lower symmetry was looked for, except any that an order of spins or orbitals brings, so the crystal may be unstable against one.", "The values with spin–orbit coupling rest on a further run, with no atom moved. All the others leave it out. In our tests on six compounds, our DFT code and VASP differed by 0.01 eV per atom on average in the coupling's effect on the formation energy.", "The hull is built from a list of measured and predicted phases of these elements, in the same method. Most of those were relaxed by a learned potential and then loosely by DFT, which in a few left the potential's cell as it was.", "The density takes Pm's mass number as 145.", "The states at the Fermi level are averaged over about 0.1 eV.", "The formation energy is relative to bcc Na, double hcp Pm and fcc Pt.", "Our list of phases has no other structure of this formula, so none was compared.", "Pm is calculated as trivalent, with its 4f electrons held in the core, so their moment and levels are left out. Its PAW file is pslibrary's, regenerated with an added f projector that was set by agreement with VASP.", "Holding 4f in the core leaves false steps in formation energy from one lanthanide to the next. The energy above the hull mostly cancels these steps. A frozen 4f shell overstates the lanthanides' contraction. In our r²SCAN tests against measured cells, insulators' volumes were typically 2% too large with Pr or Nd and 1 to 2% too small with Dy to Tm, against 0.5% too large with Y, La or Lu.", "Promethium has no stable isotope, so this crystal is radioactive.", "Its values with spin–orbit coupling are our DFT code's without it, plus the changes that VASP finds in r²SCAN, since our DFT code can't add it with our PAW files that hold 4f electrons in the core."], "values": {"formation_energy_eV_per_atom": -0.915, "energy_above_hull_meV_per_atom": 0, "band_gap_eV": 0.0, "states_at_fermi_level_per_eV_per_atom": 0.8, "unenhanced_sommerfeld_coefficient_mJ_per_K2_per_mol_of_atoms": 1.89, "density_g_per_cm3": 14.26, "volume_Å3_per_atom": 18.41, "magnetic_order_without_4f_moments": "none", "formation_energy_with_spin_orbit_eV_per_atom": -0.894, "band_gap_with_spin_orbit_eV": 0.0, "states_at_fermi_level_with_spin_orbit_per_eV_per_atom": 0.69, "dimensions_of_bonding": 3, "is_polar": false, "nearest_neighbours_Å": {"Pt–Pt": 2.68, "Na–Pt": 3.16, "Pm–Pt": 3.16}, "neighbours": {"Na": "12 Pt at 3.16 Å and 4 Pm at 3.30 Å", "Pm": "12 Pt at 3.16 Å and 4 Na at 3.30 Å", "Pt": "6 Pt (3 at 2.68 and 3 at 2.70 Å), 3 Na at 3.16 Å and 3 Pm at 3.16 Å [icosahedron]"}, "lowest_mixture_of_other_formulas": [{"formula": "NaPm3Pt8", "space_group": "R3m", "share_of_atoms": 0.667, "formation_energy_eV_per_atom": -1.041, "structure_is_from": "OQMD"}, {"formula": "NaPt2", "space_group": "Fd-3m", "share_of_atoms": 0.333, "formation_energy_eV_per_atom": -0.438, "structure_is_from": "the Materials Project"}], "energy_above_that_mixture_meV_per_atom": -75}, "structure": {"cell": {"a": 7.616}, "sites": [["Na", "4a", 0, 0, 0], ["Pm", "4c", 0.25, 0.25, 0.25], ["Pt", "16e", 0.6254, 0.6254, 0.6254]], "relaxed_in": "r²SCAN", "before_relaxation": {"source": "a calculated one from the Open Quantum Materials Database", "space_group": "F-43m", "cell": {"a": 7.676}, "sites": [["Na", "4a", 0, 0, 0], ["Pm", "4c", 0.25, 0.25, 0.25], ["Pt", "16e", 0.6254, 0.6254, 0.6254]]}}, "notes_on_the_results": {"notes": ["The relaxed crystal is itself among the listed phases, one from Alexandria.", "No lower state came from starting with parallel or opposed spins."]}, "run_times": {"relaxation_and_ground_state": ["The learned potential PET-OMat, first guess at the structure, which DFT may not use (6 atoms): 14 s on 4 vCPUs (AMD EPYC).", "Our DFT code, r²SCAN single point, 15 runs: from 5 s (6 atoms, 432 k-points, light settings) to 1.8 min (12 atoms, 216 k-points, spin-polarised, light settings) on 4 vCPUs (AMD EPYC), summing to 11 min.", "Our DFT code, r²SCAN single point, 3 runs (12 atoms, spin-polarised, light settings): from 16 s to 43 s (both of those: 216 k-points) on 16 vCPUs (AMD EPYC), summing to 94 s.", "Our DFT code, r²SCAN relaxation (6 atoms, 7×7×7 k-mesh, 4 steps): 41 s on 4 vCPUs (AMD EPYC).", "Our DFT code, r²SCAN single point with band energies (6 atoms, 432 k-points, bands at 72 k-points): 19 s on 4 vCPUs (AMD EPYC)."]}}